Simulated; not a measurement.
{"formula": "SrCaPb", "space_group": "Pnma", "property": "phonon spectrum", "method": {"name": "harmonic phonons by finite displacements in r²SCAN", "program": "The DFT code for the forces and phonopy 4.13 for the interpolation, with our own scripts for the force constants and sums", "known_error": "In our tests of r²SCAN on insulators without moments, the highest optical frequency at Γ, without any longitudinal shift, was typically 1.3% from the measured one (91 crystals) and the entropy at 298 K 1.2% (62), with nine in ten within about 6 and 4%, but one soft polar mode was 30% too low."}, "notes": ["The force constants are from frozen waves at 8 distinct wavevectors, on a superlattice that is at least 10 Å across.", "The LO–TO splitting is from Born charges and ε∞ found by perturbation theory with r²SCAN.", "The sums over the modes are given whether or not the crystal survives to each temperature, and leave out anharmonicity and thermal expansion.", "An instability between the calculated wavevectors could be missed, as could a weak one to a uniform strain.", "The Debye temperature is that of a Debye spectrum with the same mean frequency, and can lie far from the usual one, which rests on the sound waves.", "The dispersion's lines are in the reciprocal axes of the conventional cell, and run from Γ up to the wave that doubles the primitive cell. A point with * is interpolated, which is least sure for the lowest branches, and can make a real mode imaginary. At ζ = 0 the longitudinal modes have their shift for that direction.", "Wavevectors q are in the reciprocal axes of the conventional cell.", "The vibrations are calculated without spin–orbit coupling, which can shift them with such heavy atoms.", "The remaining notes are on the crystal's structure and ground state.", "Without spin–orbit coupling, the gap in r²SCAN of a compound of Pb, Bi or Po can be far wider than the real one, as it is in PbTe and Bi₂Te₃.", "With spin–orbit coupling a gap in r²SCAN is usually too narrow, so it needn't be nearer the real one than the gap without."], "structure": {"cell": {"a": 8.515, "b": 5.21, "c": 9.663}, "sites": [["Sr", "4c", 0.0209, 0.25, 0.1819], ["Ca", "4c", 0.1487, 0.25, 0.5715], ["Pb", "4c", 0.2648, 0.25, 0.8919]], "relaxed_in": "r²SCAN", "starting_structure": "a measured one from the Crystallography Open Database"}, "values": {"has_imaginary_modes": false, "highest_frequency_cm-1": 190, "optical_frequencies_at_gamma_cm-1": [50, 51, 54, 58, 61, 62, 63, 67, 76, 77, 78, 80, 82, 82, 82, 84, 86, 86, 88, 102, 105, 139, 148, 153, 157, 163, 165, 167, 171, 173, 174, 183, 183], "frequencies_at_zone_boundary_cm-1": {"q = (0, 0, 1/2)": [31, 31, 34, 34, 53, 53, 60, 60, 63, 63, 70, 70, 77, 77, 78, 78, 83, 83, 84, 84, 92, 92, 107, 107, 142, 142, 152, 152, 164, 164, 175, 175, 178, 178, 179, 179], "q = (1/2, 0, 0)": [32, 32, 40, 40, 48, 48, 56, 56, 57, 57, 73, 73, 79, 79, 80, 80, 82, 82, 82, 82, 92, 92, 109, 109, 144, 144, 155, 155, 164, 164, 170, 170, 178, 178, 184, 184], "q = (1/2, 0, 1/2)": [39, 39, 46, 46, 50, 50, 51, 51, 66, 66, 67, 67, 74, 74, 78, 78, 83, 83, 88, 88, 93, 93, 102, 102, 141, 141, 153, 153, 165, 165, 178, 178, 178, 178, 179, 179], "q = (1/2, 1/2, 0)": [44, 44, 44, 44, 59, 59, 59, 59, 70, 70, 70, 70, 75, 75, 75, 75, 83, 83, 83, 83, 93, 93, 93, 93, 141, 141, 141, 141, 169, 169, 169, 169, 187, 187, 187, 187], "q = (1/2, 1/2, 1/2)": [48, 48, 48, 48, 56, 56, 56, 56, 66, 66, 66, 66, 78, 78, 78, 78, 81, 81, 81, 81, 94, 94, 94, 94, 142, 142, 142, 142, 168, 168, 168, 168, 189, 189, 189, 189], "q = (0, 1/2, 1/2)": [48, 48, 53, 53, 57, 57, 58, 58, 65, 65, 69, 69, 72, 72, 73, 73, 81, 81, 88, 88, 94, 94, 94, 94, 142, 142, 144, 144, 165, 165, 173, 173, 180, 180, 188, 188], "q = (0, 1/2, 0)": [53, 53, 54, 54, 56, 56, 56, 56, 65, 65, 71, 71, 74, 74, 74, 74, 79, 79, 83, 83, 92, 92, 97, 97, 140, 140, 146, 146, 169, 169, 171, 171, 180, 180, 183, 183]}, "dispersion_cm-1": {"(ζ, 0, 0)": {"ζ = 0": [0, 0, 0, 50, 51, 54, 58, 61, 63, 63, 67, 76, 77, 78, 80, 82, 82, 84, 85, 86, 86, 102, 102, 105, 145, 148, 153, 157, 163, 165, 167, 171, 174, 174, 183, 183], "ζ = 1/4*": [18, 21, 28, 45, 51, 51, 54, 58, 60, 64, 69, 76, 77, 78, 80, 81, 81, 82, 83, 85, 89, 98, 105, 109, 145, 145, 155, 156, 163, 165, 168, 170, 175, 178, 182, 185], "ζ = 1/2": [32, 32, 40, 40, 48, 48, 56, 56, 57, 57, 73, 73, 79, 79, 80, 80, 82, 82, 82, 82, 92, 92, 109, 109, 144, 144, 155, 155, 164, 164, 170, 170, 178, 178, 184, 184]}, "(0, ζ, 0)": {"ζ = 0": [0, 0, 0, 50, 51, 54, 58, 61, 62, 63, 67, 76, 77, 78, 80, 82, 82, 84, 86, 86, 88, 102, 103, 105, 139, 148, 153, 157, 165, 167, 169, 171, 173, 174, 183, 183], "ζ = 1/4*": [34, 34, 45, 51, 55, 57, 58, 62, 63, 65, 69, 69, 75, 75, 77, 79, 79, 80, 85, 86, 92, 97, 98, 103, 141, 143, 148, 148, 167, 169, 172, 172, 176, 179, 181, 183], "ζ = 1/2": [53, 53, 54, 54, 56, 56, 56, 56, 65, 65, 71, 71, 74, 74, 74, 74, 79, 79, 83, 83, 92, 92, 97, 97, 140, 140, 146, 146, 169, 169, 171, 171, 180, 180, 183, 183]}, "(0, 0, ζ)": {"ζ = 0": [0, 0, 0, 50, 51, 54, 58, 61, 62, 63, 67, 76, 77, 78, 80, 82, 82, 84, 86, 86, 88, 93, 105, 110, 139, 148, 155, 157, 163, 165, 167, 173, 174, 176, 183, 183], "ζ = 1/4*": [16, 18, 26, 45, 47, 57, 58, 61, 63, 66, 66, 73, 76, 79, 80, 80, 81, 84, 84, 86, 89, 93, 105, 109, 139, 149, 149, 156, 163, 165, 171, 174, 175, 176, 182, 182], "ζ = 1/2": [31, 31, 34, 34, 53, 53, 60, 60, 63, 63, 70, 70, 77, 77, 78, 78, 83, 83, 84, 84, 92, 92, 107, 107, 142, 142, 152, 152, 164, 164, 175, 175, 178, 178, 179, 179]}}, "density_of_states": {"bin_width_cm-1": 10, "percent_of_modes": [0, 0, 1, 3, 6, 11, 10, 15, 10, 8, 3, 0, 0, 1, 8, 2, 6, 8, 8]}, "mean_frequency_cm-1": 102, "mean_frequency_by_element_cm-1": {"Sr": 86, "Ca": 155, "Pb": 65}, "debye_temperature_of_the_mean_frequency_K": 195, "widest_gap_cm-1": 29, "branch_groups": [{"branches": 24, "range_cm-1": [0, 110], "kinetic_energy_percent": {"Pb": 48, "Sr": 46}}, {"branches": 12, "range_cm-1": [139, 190], "kinetic_energy_percent": {"Ca": 89}}], "zero_point_energy_meV_per_atom": 18.9, "vibrational_free_energy_meV_per_atom": {"50 K": 17, "100 K": 10, "200 K": -21, "298 K": -63, "600 K": -237, "1000 K": -527}, "vibrational_entropy_J_per_K_mol_atoms": {"50 K": 8.8, "100 K": 20.8, "200 K": 36.3, "298 K": 45.9, "600 K": 63.1, "1000 K": 75.8}, "isochoric_heat_capacity_J_per_K_mol_atoms": {"50 K": 13.6, "100 K": 20.5, "200 K": 23.7, "298 K": 24.3, "600 K": 24.8, "1000 K": 24.9}, "isochoric_specific_heat_at_298_K_J_per_g_K": 0.218, "mean_on_site_force_constant_N_per_m": {"Sr": 42, "Ca": 59, "Pb": 59}, "rms_displacement_along_one_axis_at_298_K_Å": {"Sr": 0.126, "Ca": 0.117, "Pb": 0.111}, "rms_displacement_along_one_axis_at_0_K_Å": {"Sr": 0.05, "Ca": 0.056, "Pb": 0.038}, "rms_displacement_by_axis_at_298_K_Å": {"Sr": {"a": 0.121, "b": 0.132, "c": 0.125}, "Ca": {"a": 0.127, "b": 0.111, "c": 0.113}, "Pb": {"a": 0.116, "b": 0.107, "c": 0.111}}}, "ground_state": {"method": "r²SCAN", "program": "dft", "energy_above_hull_meV_per_atom": 0, "magnetic_order": "none"}, "notes_on_the_results": {"notes": ["The optical frequencies at Γ are without the shift of the longitudinal modes, which takes none above the highest.", "The zone's boundary is listed only where a wave doubles the cell. The softest mode there has 69% of its kinetic energy on Pb and 22% on Sr, and moves the atoms mostly along a. Pb moves furthest."]}, "run_times": {"this_property": ["r²SCAN single point (12 atoms, 192 k-points): 43 s on 4 vCPUs (AMD EPYC).", "r²SCAN single point, 50 runs: from 27 s (12 atoms, 192 k-points) to 89 s (24 atoms, 96 k-points) on 16 vCPUs (AMD EPYC), summing to 49 min.", "r²SCAN DFPT permittivity and Born charges with their ground state (12 atoms, 90 k-points, further k-points of its own for the field's response): 88 s on 16 vCPUs (AMD EPYC).", "phonopy, phonon spectrum and thermal properties from given force constants (12 atoms): 2 s on 4 vCPUs (AMD EPYC).", "phonopy, phonon density of states from given force constants (12 atoms): 2 s on 4 vCPUs (AMD EPYC).", "phonopy, phonon dispersion from given force constants (12 atoms): 2 s on 4 vCPUs (AMD EPYC).", "Together these used 14 vCPU-hours."]}}